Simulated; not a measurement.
{"formula": "W3Cr5", "space_group": "Amm2", "property": "magnetic ground state among collinear orders", "method": {"name": "r²SCAN", "program": "dft", "known_error": "On metals of V to Ni other than oxides and halides in our tests, it told rightly whether a magnet has a net moment or is an antiferromagnet in 82 of 96, made strong magnets' net moments 14% too large on average, and gave moments to 13 of 22 that have no magnetic order. Its competing phases and elements may have used any of our builds. Put on one zero, their energies agreed within 0.13 meV per atom in nine of ten, but about one magnetic run in fifty ended in another state."}, "notes": ["The moments are spins alone, and a site's is that within a sphere whose radius is about 0.4 of its atom's shortest bond.", "A label such as W1 counts that element's sites, in the structure's order.", "The values with spin–orbit coupling rest on a further run, with no atom moved and the spins started along c. All the others leave it out.", "Moments that are too large can reverse the polarisation's sign, as they do in iron.", "r²SCAN puts the magnetic metals Cr, Fe and Co too low in energy beside many of their compounds, so one that has been made can seem unstable, most of all where that element is among its competing phases.", "In our tests r²SCAN made most magnetic metals' net moments too large, a few by over half. A weak moment can be several times too large, and even a large one may not be real."], "caution": "Some of these results are doubtful; see the notes after them.", "structure": {"cell": {"a": 6.058, "b": 8.555, "c": 8.57}, "sites": [["W", "2a", 0, 0, 0], ["W", "2b", 0.5, 0, 0.4922], ["W", "4c", 0.2522, 0, 0.7465], ["W", "4d", 0, 0.2473, 0.2466], ["Cr", "2a", 0, 0, 0.4935], ["Cr", "2b", 0.5, 0, 0.9986], ["Cr", "4c", 0.252, 0, 0.2454], ["Cr", "4e", 0.5, 0.2461, 0.2453], ["Cr", "8f", 0.2515, 0.25, 0.996]], "relaxed_in": "r²SCAN", "starting_structure": "a calculated one from the Alexandria database"}, "values": {"magnetic_order": "ferrimagnetic", "kind_of_order_is_decided_in_this_method": true, "net_moment_μB_per_formula_unit": 0.11, "magnetisation_T": 0.012, "site_moments_μB": {"W1": -0.59, "W2": -0.57, "W3": 0.52, "W4": -0.61, "Cr1": -2.35, "Cr2": -2.14, "Cr3": 1.77, "Cr4": -2.27, "Cr5": 1.87}, "spin_polarisation_at_fermi_level_percent": -1, "with_spin_orbit": {"sizes_of_spin_moments_μB": {"W": 0.55, "Cr": {"from": 1.77, "to": 2.34}}, "net_spin_moment_μB_per_formula_unit": 0.13}, "without_it_on_the_same_k_points": {"sizes_of_spin_moments_μB": {"W": 0.57, "Cr": {"from": 1.77, "to": 2.35}}, "net_spin_moment_μB_per_formula_unit": 0.12}, "list_of_orders": [{"order": "the ground state's order (spins opposed in all of the Cr3–Cr4 pairs at 2.59 Å)", "energy_meV_per_magnetic_atom": -214}, {"order": "no moments", "energy_meV_per_magnetic_atom": 0}]}, "ground_state": {"method": "r²SCAN", "program": "dft", "energy_above_hull_meV_per_atom": 163}, "notes_on_the_results": {"notes": ["By their coarse meshes of k-points, the list's energies can be several meV off.", "The polarisation is averaged over about 0.1 eV, and is negative since it favours the minority spin.", "Spins are opposed in all of the Cr3–Cr4 pairs at 2.59 Å and in all of the Cr2–Cr3 pairs at 2.59 Å.", "This is the lowest state found from 103 collinear starts. The list's distances and energies, per Cr, are from rougher runs with fewer k-points, on one structure close to the final one. With the two compared states relaxed and with the full k-points, this state lies 161 meV per Cr below the state without moments."]}}